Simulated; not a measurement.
{"film": "amorphous Al–Sn–Zn oxide (Al:Sn:Zn = 1:2:4)", "defect": "one added H", "series": "Added H atoms in amorphous Al–Sn–Zn oxide (Al:Sn:Zn = 1:2:4), from site to site", "method": "Plane-wave PAW DFT in our DFT code, at the one k-point (¼, ¼, ¼) and at the film's own fixed lattice. r²SCAN found the structures, with the middle of a smooth cutoff at 330 eV in the searches and then at 540 eV. HSE06, DD-PBE0 and HISS are single points at those structures, at 510 eV. DD-PBE0 has 1/ε∞ = 0.287 of exact exchange, by the film's calculated ε∞, and HISS is a double range-separated hybrid. An even number of electrons was relaxed without spin, and then tested for a lower magnetic state in r²SCAN, but in the hybrids only at saddles with a narrow gap. \"HSE06, relaxed\" is no single point, but has each structure converged again in HSE06. At each charge DFT relaxed starting structures about the site, and for a full shell that stayed there a learned potential proposed more. The lowest form at the site was taken, which needn't be the lowest in the cell. Where hops were searched, it then settled, step by step, into any lower minimum that it reaches with its electrons kept, either over less than 0.2 eV or, if that minimum is no hop away, by a way no higher than its lowest hop. Values are for the settled form unless they say otherwise. H was searched throughout one sphere, of radius 3.5 Å about an O, so its forms lie at different places. At +1 it's a hydroxyl. At −1 it was searched as H⁻ on metal, and separately as a hydroxyl beside two electrons that metals trap within 4.2 Å of the H, and a level takes the lower of those in each method unless it says otherwise. That second search mostly began by drawing two metals together as the O between them made way, or by making room for a lone pair on any Sn, Sb or Ge. It had no learned potential, hops or settling, so how fast its form arises is unknown, and charge 0 wasn't started from it. A formation energy has the Fermi level at the conduction edge, counts O from ½O₂ and H from ½H₂ at rest, and has Kumagai and Oba's correction for a charge's images. A level (q/q′) is the Fermi level at which those charges tie. Levels are counted from the same method's conduction edge in the perfect cell, with its atoms at rest, so a negative one is in the gap and a positive one in the band. That edge is at Γ, from a 2×2×2 mesh. Electrons that spread over more than a quarter of the atoms are the band's, and give no value. Atoms' shares and charges, lengths and harmonic wavenumbers are r²SCAN's. A free energy adds the ideal gas and three modes for each atom that comes or goes, and no other change in the film's vibrations or edges. To see whether the glass itself had relaxed, each full shell's form was undone, with any missing O put back in the best of up to 25 holes. A form one hop away wasn't, and may include such a gain. It's the end of one of the lowest few hops, and others may end lower. A metal counts as bonded to O and to H within 2.35 and 2.2 Å for Al, 2.6 and 2.35 Å for Sn and 2.5 and 2.25 Å for Zn. A bond to O is broken or made if it passes that by 0.15 Å on both sides. Coordinates are in Å from the O, the vacant site, the H or the middle of two H.", "film's_making": "The film is modelled by 6 cubic and periodic cells of 165 atoms, with no surface and no hydrogen of their own. They're fully oxidised (Al at +3, Sn at +4, Zn at +2), so no cation dopes them, and they have no carriers. A learned potential cooled each from a melt, at 30 K/ps from 1,900 to 700 K, at no pressure. Its cations began mixed at random, and cells so small can't show whether they would separate. r²SCAN relaxed the cells to zero pressure, though a cube keeps a shear stress, mostly of 1 to 2 GPa, and aged them: it put a vacancy (neutral, and +2) or a proton at each O, or a hydride beside each metal atom, relaxed, undid that and relaxed again, and kept forms that were over 0.04 eV lower with no O–O or metal–metal bond. A wider search can still find lower ones. A sputtered or ALD film isn't made so, and its structure may differ.", "known_errors": "A random sample of defects was repeated, across some tens of amorphous oxides of In or Sn with various other cations. At the same structures, 34 r²SCAN levels differed in VASP by 0.03 eV, and 70 formation energies by 0.05 (root mean squares; 2 and 4% of the gap). From each method's conduction edge, 136 levels lay on average 0.53 eV higher in r²SCAN than in the RPA with G₀W₀'s edge, and 0.38 higher in HSE06 (20 and 14% of G₀W₀'s gap). DD-PBE0's and HISS's differed from the RPA's by 2 and 4% of it (root mean squares), though their gaps are 19 and 23% wider. None of those was a one-electron level, or that of a hydroxyl's own search. At 16 sites in ten oxides with other cations than In, Ga and Zn, about 50% more starts were added to r²SCAN's search for a hydroxyl at −1. Fourteen kept their energy within 0.05 eV. One came out 0.09 eV higher, and one 0.74 lower, which lowers its level by about a third of r²SCAN's gap. The following tests are of the same methods in amorphous In–Ga–Zn oxides. At 34 sites r²SCAN's search was repeated with twice the effort and another seed. Of their 60 forms, 49 kept their energy within 0.05 eV. Seven came out lower, by up to 0.4 eV (about 30% of r²SCAN's gap), and four higher, by up to 0.75. Forms in five compositions were relaxed again in cells eight times as large, in r²SCAN at the lower cutoff and with no new search. Some bare vacancies then gave their electrons to the band, and fell by 0.4 to 1.5 eV (30% of r²SCAN's gap or more), so the small cell can hold forms that a film wouldn't. They were all three neutral ones whose filled level lay within 0.3 eV of the conduction edge, three of 13 from there to 0.7, and seven of nine at +1 within 0.6, but none of 13 deeper forms. With electrons kept at the defect, 39 levels moved by 0.05 eV (root mean square; 4% of that gap), and 81 formation energies by 0.06, but 20 others, in which more than five atoms move over 0.5 Å, by 0.18 (15%). Those tests were made before the hydroxyl was searched at −1. With about twice the starts its energy stayed within 0.05 eV at 17 of 24 sites, fell at six, by up to 0.3 eV (about 25% of r²SCAN's gap), and rose at one, by 0.4. A site then also starts from the whole cell's other minima, which lowered about one in eight, by a median of 0.3 eV and up to 1.2. Others may be missed by as much. In cells eight times as large, 20 forms with two electrons trapped beside one H were relaxed again too. Five of the nine whose filled level lay over r²SCAN's conduction edge or within 0.3 eV of it gave them to the band, but none of 11 deeper ones. With their electrons kept, their levels moved by 0.05 eV (root mean square; 3% of r²SCAN's gap). With the hydroxyl, 13 r²SCAN levels differed in VASP by 0.02 eV (2% of the gap), and 11 lay on average 0.57 eV over the RPA's, HSE06's 0.36 over, DD-PBE0's 0.04 under and HISS's 0.06 over (19, 12, 1 and 2% of G₀W₀'s gap). The correction for images puts its whole charge at the H, which by a model of two point charges lowers its level by about 0.02 eV.", "lab_check": "Nothing that this method gives for defects in this film has been checked against measurements. Against six measured amorphous oxides with Sn or Mg, HSE06's gaps were on average 31% too narrow, and HISS's and DD-PBE0's 12 and 15% off (root mean squares). What follows is of the same method in oxides of In, Ga and Zn alone. We found no measured thermodynamic level or formation energy of this defect in an amorphous film, so those and their trends with composition are unchecked. r²SCAN and HSE06 make H a shallow donor in crystalline ZnO, In₂O₃ and β-Ga₂O₃, as H or muonium is observed to be, while DD-PBE0 and HISS put its (+1/−1) level 0.3 eV under β-Ga₂O₃'s conduction edge. In dense amorphous InGaZnO₄ each method makes the lowest H⁺ stabler than the lowest H⁻ up to the conduction edge, in all eight cells, and in HSE06 no neutral atom was stable at any of 58 sites, as measured carriers and muons imply. A hydroxyl beside two trapped electrons, which was searched after that check, is stabler than the cell's lowest H⁺ at the edge in one of them in DD-PBE0 and HISS, and in none in r²SCAN or HSE06. With no bar set, H⁻'s filled level there (at the 50 or so sites where it stood out from the valence band) was on average 27% shallower in HSE06 than a measured state that grows with H but may be OH's, and 3 to 6% deeper in HISS and DD-PBE0. Five of hydrogen's harmonic wavenumbers in crystalline ZnO and In₂O₃ were 5.3% from measured ones in r²SCAN (root mean square, with the stretches' anharmonicity taken out), which just misses our bar of 5%. HSE06's gap of amorphous InGaZnO₄ is 21% under measured ones, and DD-PBE0's and HISS's are 8 to 9% over.", "cell": {"atoms": "Al10 Sn20 Zn40 O95", "side_Å": 12.73, "film's_density_g/cm³": 5.56}, "site": "cell 2, site 161, an O that was chosen at random, apart from its cell's others", "cell's_gap_eV": {"r²SCAN": 1.48, "HSE06": 2.63, "DD-PBE0": 3.69, "HISS": 3.54, "HSE06, relaxed": 2.71}, "calculated_static_permittivity_in_the_correction": 12.4, "charges": [{"charge": "+1", "starting_structures": "53, of which 21 went to another place or bonding", "hydrogen_is": "a hydroxyl", "hydrogen": [{"nearest_O_Å": 1.002, "next_O_Å": 1.59, "between_those_O_Å": 2.57, "nearest_O's_metals": "Zn at 2.02 Å (4 O), Zn at 2.07 Å (4 O), Zn at 2.11 Å (4 O)", "Bader_charge_e": 0.62}], "from_the_chosen_site_Å": 3.46, "film's_change": {"furthest_move": "Zn by 1.49 Å", "move_over_0.5_Å": "4 Zn", "bonds_broken": "5 Zn–O", "bonds_made": "5 Zn–O"}, "atoms_within_3.5_Å_xyz": "H 0.00 0.00 0.00; O 0.80 0.52 -0.30; O -1.48 -0.47 0.36; Zn -0.39 2.11 -0.87; Zn 1.96 0.34 1.46; Zn 2.11 -0.76 -1.15; O 0.74 -0.79 2.40; Zn -2.14 -1.25 -1.21; Sn -1.36 -1.56 2.08; Zn -2.73 1.07 1.02; O -2.36 2.10 -0.75; O 1.66 -2.65 -1.19; O 3.28 -0.60 0.43; O -0.30 -3.17 1.29; Zn -0.05 -3.41 -0.62", "H's_wavenumbers_cm⁻¹": [2984, 1141, 1059], "formation_energy_eV": {"r²SCAN": -1.31, "HSE06": -1.2, "DD-PBE0": -0.79, "HISS": -1.0, "HSE06, relaxed": -1.14}, "of_which_the_images'_correction_in_r²SCAN_eV": 0.1, "to_add_for_a_free_energy_eV": {"for its H, against 0.05 bar of H₂": {"100 °C": 0.44}}}, {"charge": "0", "searched_without": "any start from the hydroxyl beside trapped electrons, which with one electron may be a form too, and the lowest", "starting_structures": "2, of which 1 trapped their charge elsewhere in the film and 1 gave electrons to the conduction band", "no_form": "r²SCAN found none here, and the hybrids weren't tried."}, {"charge": "−1", "searched_as": "H⁻ on metal", "starting_structures": "45, of which 7 went to another place or bonding and 7 gave electrons to the conduction band", "hydrogen_is": "H on metal", "hydrogen": [{"nearest_O_Å": 2.276, "its_metals": "Sn at 1.71 Å (5 O)", "Bader_charge_e": -0.34}], "from_the_chosen_site_Å": 2.7, "film's_change": {"furthest_move": "Zn by 1.29 Å", "move_over_0.5_Å": "4 Zn and 1 O", "bonds_broken": "5 Zn–O", "bonds_made": "5 Zn–O"}, "atoms_within_3.5_Å_xyz": "H 0.00 0.00 0.00; Sn -1.31 1.00 -0.46; O 1.14 -1.12 1.62; Zn 2.13 0.35 0.90; O -0.06 -2.47 -0.85; O 2.39 -1.13 -0.73; O -0.20 2.09 -1.80; O 1.83 2.07 0.09; O -2.72 0.11 0.61; O -1.14 -0.29 -2.53; Zn 0.73 -1.41 -2.31; O -1.08 2.63 0.84; Sn 1.55 -2.67 0.40; Zn 1.99 1.73 -1.81", "H's_wavenumbers_cm⁻¹": [1954, 669, 617], "highest_filled_Kohn–Sham_level_with_over_8%_on_H,_where_near_or_over_the_valence_edge_eV": {"r²SCAN": -1.37, "HSE06": -2.34, "DD-PBE0": -3.37, "HISS": -3.16, "HSE06, relaxed": -2.41}, "formation_energy_eV": {"r²SCAN": 0.48, "HSE06": 0.27, "DD-PBE0": -0.21, "HISS": -0.16, "HSE06, relaxed": 0.21}, "of_which_the_images'_correction_in_r²SCAN_eV": 0.13, "a_lower_form_one_hop_away": {"hop": "from H on metal to a hydroxyl", "barrier_in_r²SCAN_eV": 0.34, "formation_energy_eV": {"r²SCAN": 0.28, "HSE06": -0.03, "DD-PBE0": -0.5, "HISS": -0.46, "HSE06, relaxed": -0.08}}, "to_add_for_a_free_energy_eV": {"for its H, against 0.05 bar of H₂": {"100 °C": 0.31}}}, {"charge": "−1", "searched_as": "a hydroxyl beside two trapped electrons", "starting_structures": "114, of which 29 went to another place or bonding, 24 gave electrons to the conduction band and 8 trapped their charge elsewhere in the film", "hydrogen_is": "a hydroxyl", "hydrogen": [{"nearest_O_Å": 0.964, "next_O_Å": 2.1, "between_those_O_Å": 2.77, "nearest_O's_metals": "Zn at 1.99 Å (4 O), Zn at 2.08 Å (4 O)", "Bader_charge_e": 0.56}], "trapped_electrons": {"of_the_highest_filled_level": "Sn with 3 O has 26% (and gains 1.03 e)"}, "from_the_chosen_site_Å": 3.19, "film's_change": {"furthest_move": "O by 2.62 Å", "move_over_0.5_Å": "3 O, 1 Zn and 1 Sn", "bonds_broken": "3 Sn–O and 6 Zn–O", "bonds_made": "5 Zn–O"}, "atoms_within_3.5_Å_xyz": "H 0.00 0.00 0.00; O -0.44 0.26 0.82; O 1.52 -1.44 -0.14; Zn 1.06 -1.56 1.68; Zn -1.66 1.83 0.68; Zn 0.58 1.50 2.13; Sn -1.06 0.01 -2.45; Zn 2.81 -0.06 -0.56; O -0.95 2.51 -1.03; O 2.14 1.57 -1.43; O 1.24 -0.14 2.89; Sn 0.98 3.13 -0.77; O 1.76 2.80 1.10", "H's_wavenumbers_cm⁻¹": [3727, 733, 642], "trapped_electrons'_Kohn–Sham_level_eV": {"r²SCAN": -1.18, "HSE06": -1.98, "DD-PBE0": -2.96, "HISS": -2.61, "HSE06, relaxed": -2.03}, "formation_energy_eV": {"r²SCAN": -0.14, "HSE06": -0.33, "DD-PBE0": -0.77, "HISS": -0.56, "HSE06, relaxed": -0.38}, "of_which_the_images'_correction_in_r²SCAN_eV": 0.1, "relaxed_at_+1,_in_r²SCAN_at_the_lower_cutoff": {"over_the_form_given_at_+1_eV": 1.2, "film's_furthest_atom_from_its_first_place_Å": 0.82}}], "level_(+1/−1)_from_the_conduction_edge_eV": {"r²SCAN": 0.58, "HSE06": 0.43, "DD-PBE0": 0.01, "HISS": 0.22, "HSE06, relaxed": 0.38}, "that_level_with_each_form_at_−1_eV": {"searched as H⁻ on metal": {"r²SCAN": 0.89, "HSE06": 0.73, "DD-PBE0": 0.29, "HISS": 0.42, "HSE06, relaxed": 0.67}, "searched as a hydroxyl beside two trapped electrons": {"r²SCAN": 0.58, "HSE06": 0.43, "DD-PBE0": 0.01, "HISS": 0.22, "HSE06, relaxed": 0.38}}, "that_level_with_the_lower_forms_one_hop_away_eV": {"r²SCAN": 0.58, "HSE06": 0.43, "DD-PBE0": 0.01, "HISS": 0.22, "HSE06, relaxed": 0.38}, "stable_charge_at_the_conduction_edge,_before_any_hop": {"r²SCAN": "+1", "HSE06": "+1", "DD-PBE0": "+1", "HISS": "+1", "HSE06, relaxed": "+1"}, "those_methods_agree_on_it": true, "repeats": [{"method": "r²SCAN in VASP 6.6.1, with its usual PAW potentials (Al, Sn_d, Zn, O and H), at 600 eV and at the same k-point and structures. Where a filled level lies within 0.5 eV of the conduction edge, the lower of a singlet and a triplet is taken. A charged cell's PBEsol start warns of BRMIX, as it begins from neutral atoms. The gases, the alignment, the gap and the edge are VASP's own, the last two from a run at Γ alone.", "cell's_gap_eV": 1.44, "formation_energy_by_charge,_with_the_first_form_at_−1_eV": {"+1": -1.29, "−1": 0.46}, "level_(+1/−1)_with_the_first_form_at_−1,_from_the_conduction_edge_eV": 0.87}], "notes": ["At charge +1, the film doesn't go back once the defect is undone, but in r²SCAN stays 0.07 eV over where it began.", "In the first form at −1, the film doesn't go back once the defect is undone, but in r²SCAN stays 0.07 eV over where it began.", "In the second form at −1, a start whose charge was trapped further off, and so doesn't count as this defect's, lay 0.8 eV lower in the search."], "note_on_the_runs": "A run of rough relaxations has up to four, with the time of all and the steps of the longest.", "run_times": ["rough r²SCAN relaxations of a search, in our DFT code, 63 runs (165 to 166 atoms): 51 to 2,151 s each on 4 vCPUs (AMD EPYC, AMD EPYC 9755, Intel Xeon).", "relaxations with a learned potential, and not DFT, 2 runs (166 atoms): 7 s each on one shared H100.", "r²SCAN relaxation and single point, in our DFT code, 6 runs (165 to 166 atoms): 143 to 431 s each on 8 vCPUs (AMD EPYC, AMD EPYC 9755, Intel Xeon).", "single points in HSE06, DD-PBE0, HISS, with the search for lower states, in our DFT code, 4 runs (165 to 166 atoms): 37 to 62 s each on one H100.", "HSE06 relaxation and single point, in our DFT code, 4 runs (165 to 166 atoms): 21 to 30 s each on one H100.", "r²SCAN force constants by finite differences, in our DFT code, 3 runs (166 atoms): 364 to 609 s each on 8 vCPUs (AMD EPYC 9755, Intel Xeon).", "the molecule H₂ in each method, in our DFT code (2 atoms): 43 s on one H200.", "single points in r²SCAN, HSE06, DD-PBE0, HISS, with the search for lower states, in our DFT code (165 atoms): 121 s on one H100.", "single points in HSE06, with the search for lower states, in our DFT code (165 atoms): 36 s on one H100."]}